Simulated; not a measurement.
{"formula": "MgTi2CrIr2Al2", "space_group": "P-4m2", "property": "magnetic ground state among collinear orders", "method": {"name": "r²SCAN", "program": "dft", "known_error": "On metals of V to Ni other than oxides and halides in our tests, it told rightly whether a magnet has a net moment or is an antiferromagnet in 82 of 96, made strong magnets' net moments 14% too large on average, and gave moments to 13 of 22 that have no magnetic order. Its competing phases and elements may have used any of our builds. Put on one zero, their energies agreed within 0.13 meV per atom in nine of ten, but about one magnetic run in fifty ended in another state."}, "notes": ["The moments are spins alone, and a site's is that within a sphere whose radius is about 0.4 of its atom's shortest bond.", "The values with spin–orbit coupling rest on a further run, with no atom moved and the spins started along c. All the others leave it out.", "The polarisation is averaged over about 0.1 eV.", "r²SCAN puts the magnetic metals Cr, Fe and Co too low in energy beside many of their compounds, so one that has been made can seem unstable, most of all where that element is among its competing phases.", "In our tests r²SCAN made most magnetic metals' net moments too large, a few by over half. A weak moment can be several times too large, and even a large one may not be real."], "caution": "Some of these results are doubtful; see the notes after them.", "values": {"magnetic_order": "ferrimagnetic", "kind_of_order_is_decided_in_this_method": false, "net_moment_μB_per_formula_unit": 1.0, "magnetisation_T": 0.1, "site_moments_μB": {"Ti": [0.08, 0.03, -0.07], "Cr": [2.99, -1.08]}, "spin_polarisation_at_fermi_level_percent": 98, "whole_band_gap_of_the_insulating_spin_eV": 0.38, "with_spin_orbit": {"sizes_of_spin_moments_μB": {"Cr": {"from": 1.08, "to": 2.99}}, "net_spin_moment_μB_per_formula_unit": 1.0}, "without_it_on_the_same_k_points": {"sizes_of_spin_moments_μB": {"Cr": {"from": 1.08, "to": 2.99}}, "net_spin_moment_μB_per_formula_unit": 1.0}, "list_of_orders": [{"order": "parallel spins", "energy_meV_per_magnetic_atom": 0}, {"order": "spins opposed in none of the Cr–Cr pairs at 4.35 Å and half at 6.12 Å", "energy_meV_per_magnetic_atom": 3.1}, {"order": "spins opposed in none of the Cr–Cr pairs at 4.35 Å and all at 6.12 Å", "energy_meV_per_magnetic_atom": 16.7}, {"order": "spins opposed in all of the Cr–Cr pairs at 4.35 Å and all at 6.12 Å", "energy_meV_per_magnetic_atom": 25}, {"order": "the ground state's order (spins opposed in half of the Cr–Cr pairs at 4.35 Å and all at 6.12 Å)", "energy_meV_per_magnetic_atom": 34}]}, "structure": {"cell": {"a": 4.334, "c": 6.189}, "sites": [["Mg", "1a", 0, 0, 0], ["Ti", "2g", 0, 0.5, 0.2591], ["Cr", "1c", 0.5, 0.5, 0.5], ["Ir", "1b", 0.5, 0.5, 0], ["Ir", "1d", 0, 0, 0.5], ["Al", "2g", 0, 0.5, 0.7443]], "relaxed_in": "r²SCAN", "starting_structure": "a calculated one from the Open Quantum Materials Database"}, "ground_state": {"method": "r²SCAN", "program": "dft", "energy_above_hull_meV_per_atom": 33}, "notes_on_the_results": {"notes": ["By their coarse meshes of k-points, the list's energies can be several meV off.", "The magnetic order is undecided, since the runs disagree on how the lowest states rank. One of them has opposed spins and no net moment, and the values are for another. Spins are opposed in half of the Cr–Cr pairs at 4.33 Å and in all at 6.13 Å.", "This is the lowest state found from 13 collinear starts. The list's distances and energies, per Cr, are from rougher runs with fewer k-points, on the structure relaxed from parallel spins. With the two compared states relaxed and with the full k-points, this state lies 42 meV per Cr below parallel spins. The list leaves out further states, from +32 up.", "In its magnetic order, a distortion shifts atoms by up to 0.07 Å, which is averaged out in the structure that is given.", "It is a half-metal, with its gap in the minority spin."]}}